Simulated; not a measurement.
{"formula": "WMnP", "space_group": "P2_1/m", "property": "altermagnetism and spin splitting", "method": {"name": "r²SCAN", "program": "dft", "known_error": "Its classing of a given order agreed with a second analysis for all 137 antiferromagnets in our tests, so it is as sure as the calculated order and structure."}, "notes": ["The values leave out spin–orbit coupling.", "The remaining notes are on the crystal's structure and ground state.", "r²SCAN can give a metal moments that are too large, or that the real one lacks, and can choose the wrong order."], "caution": "The crystal's structure or ground state is in some doubt; see the notes after the results.", "values": {"is_altermagnet": false, "largest_spin_moment_within_a_sphere_μB": 2.15}, "structure": {"cell": {"a": 6.016, "b": 3.638, "c": 10.323, "beta": 90.17}, "sites": [["W", "2e", 0.0306, 0.25, 0.2184], ["W", "2e", 0.5438, 0.25, 0.116], ["W", "2e", 0.6465, 0.25, 0.4151], ["Mn", "2e", 0.0004, 0.25, 0.5867], ["Mn", "2e", 0.1371, 0.25, 0.9639], ["Mn", "2e", 0.6304, 0.25, 0.7035], ["P", "2e", 0.2435, 0.25, 0.4195], ["P", "2e", 0.2596, 0.25, 0.7524], ["P", "2e", 0.7567, 0.25, 0.9128]], "relaxed_in": "r²SCAN", "starting_structure": "a calculated one from the Alexandria database"}, "ground_state": {"method": "r²SCAN", "program": "dft", "energy_above_hull_meV_per_atom": 127, "magnetic_order": "antiferromagnetic"}, "notes_on_the_results": {"notes": ["In the calculated order, spins are parallel out to 3.64 Å, and opposed in all of the Mn1–Mn3 pairs at 3.97 Å and in all of the Mn1–Mn2 pairs at 3.98 Å. An element's sites are numbered as they come in the structure. The real crystal's pattern can be another.", "It isn't an altermagnet, since a translation takes one spin's atoms to the other's, which makes the two spins' bands the same at every k-point. None of the orders that were searched is one.", "The remaining notes are on the crystal's structure and ground state.", "Another structure of this formula, one built by analogy with a form of WCoP, in space group Pnma, lies 20 meV per atom below the crystal."]}}